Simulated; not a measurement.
{"property": "capture of carriers at a defect's level", "host": "α-Al₂O₃", "formula": "Al2O3", "space_group": "R-3c", "defect": "C on a site of O next to N on a site of O", "symbol": "C_O–N_O", "level": "(+2/+1)", "series": ["Capture at the levels of C_O–N_O in α-Al₂O₃", "Capture at the (+2/+1) level of C_O in α-Al₂O₃, alone and with a neighbouring defect", "Capture at the (+2/+1) level of N_O in α-Al₂O₃, alone and with a neighbouring defect"], "method": "Every value is calculated by DFT, and not measured, in our plane-wave PAW DFT code. Each is under its method's name: the screened hybrid HSE06; DD-r²SCAN, which is r²SCAN with a share of 1/ε∞ = 0.322 of unscreened exact exchange; the middle-range hybrid HISS; or plain r²SCAN, whose gap is too narrow. The cell has 190 sites, on r²SCAN's lattice, with one mean-value k-point and smooth cutoffs centred on 510 eV (HSE06 and HISS) and 540 eV (DD-r²SCAN and r²SCAN). Each charge's start came from a search of many sites, shapes and spins in r²SCAN and HSE06, on an earlier build. HSE06 relaxed those starts. To find two states that a downhill path joins, one charge's structure is then given the other charge and relaxed. Each method relaxed both states at those spins, and followed each along the line through the minima, with closed shells kept unpolarised. Lower electronic states were searched for at both minima's structures, and not at the other points. The points take a looser SCF tolerance than the default, which moved a test's energy by under 0.2 meV. Where the carrier leaves its orbital on the defect, the difference of the two curves is extended as a straight line. Levels have Kumagai and Oba's correction (Phys. Rev. B 89, 195205), and count from that method's own band edges. The ions beyond the cell are added, as a second vibration that a point charge displaces, to the relaxation energies, Huang–Rhys factors, light, barriers and cross-sections. Cross-sections follow Alkauskas, Yan and Van de Walle (Phys. Rev. B 90, 075202), on each method's anharmonic curves. All take HSE06's electron–phonon coupling with the bands within 26 meV of the edge, uncorrected for the cell's charge, and a point charge's Sommerfeld factor at HSE06's harmonic mean mass. That analysis is by our own code. There is no spin–orbit coupling, dispersion term, vibrational entropy or narrowing of the gap by vibrations.", "lab_check": {"result": "This kind missed most of the marks that were set before it was compared with measurements. Only its levels passed. The figures are HSE06's, mostly for Si, Ge and GaN, and no gate oxide or silicon nitride was checked.", "levels": "Passed in HSE06 and DD-r²SCAN, and missed in the other two. 55 of 57 were found, and missed by 0.13 eV on average (10% of the gap), and by up to 0.67. DD-r²SCAN's missed by 0.13, HISS's by 0.18 and r²SCAN's by 0.28. Differences within a host missed by 0.14 eV, which is 90% of their mean size, though those over 0.2 eV had the right sign in 93% of pairs. The only three in oxides (Ga₂O₃ and ZnO) were all about 0.4 eV too shallow (34 to 71% of their depth). HSE06's gaps of GaN and AlN are 8% too narrow, and the other hybrids' 5 to 16% too wide. Oxides' gaps may be further off.", "relaxation_energies": "Missed. 20 were too large by 0.17 eV on average (53% of the measured mean), as an offset and not a factor, and the other hybrids' were larger still. In GaN about 0.07 eV of that comes from how the measured ones are defined. Changes within a host were good to 28%, and those over 0.1 eV had the right sign in 96% of pairs. Ten phonon energies were 37% too low, largely as they leave out the ions beyond the cell.", "light": "Missed. All 16 energies were too low, by 0.45 eV on average (17%; DD-r²SCAN's missed by 12% and HISS's by 11%) and by up to 1.3 in ZnO, though changes over 0.2 eV within a host all had the right sign. Ten widths in GaN were within 11% on average, but their order was unreliable.", "cross_sections": "Missed badly. 30 of 44 got a value. The 16 that release under three times their relaxation energy were off by a median factor of 10, and by up to 10⁵. The other 14 were off by a median factor of about 6,000, and by up to 10¹⁰ or more, nearly all too low, as were all 7 at attractive centres.", "barriers": "Missed. The cross-sections' own had a value for only 11, which missed by 0.02 eV on average, or as much as their size. Of the 16 classical barriers on the curves, 8 were under 0.1 eV, and the rest were 0.12 to 2.3 eV. So a high barrier or a small cross-section here doesn't show that the real capture is slow."}, "known_error": "A random sample, of 69 levels of 25 defects, was repeated in HSE06 in a cell about twice as large, at one k-point. In gaps over 2 eV the levels moved by 0.3% of the gap on average, the relaxation energies by 1.5% of their mean and the barriers by 5% of theirs. In narrower gaps those were 1.3%, 7% and 27%, the last mostly in a few cases. Cross-sections typically moved under twofold, but at worst by over 10⁵ (in Ge). By the later, fuller set of those repeats, about one in nine distances between the minima, and one in seven Huang–Rhys factors, moved by 10% or more. Searching 26 crossings in all coordinates changed their barriers by about 20% of their mean, and lowered 5 by over 0.1 eV. In a small cell, VASP's HSE06 repeated 172 sums of the two relaxation energies to 0.3% of their mean in the wider gaps, and to 0.5% in the narrower. In one more it ended in another electronic state, and was 55% higher. A barrier that rests on an extended curve is rough. Searching 61 defects again, with three times the random moves, found a lower state at 7 of their 183 stable charges (4%).", "definitions": "Q is the mass-weighted distance along the straight line from the higher charge's minimum (x = 0) to the lower's (x = 1). A charge's relaxation energy is its energy at the other's structure above its own minimum. Its phonon energy is from the cell's curvature along Q about that minimum, and its Huang–Rhys factor counts the phonons in its relaxation. A barrier on the curves is the least classical energy at which the two states meet, with the carrier at its band's edge. Tunnelling or a crossing off the line can make a real activation energy far lower, and a repulsive centre's field adds to it. Marcus's is (released − λ)²/4λ, for the mean relaxation energy λ, where the two are within twofold. A capture is inverted if it releases more than the final charge's relaxation energy. Light's energies are vertical ones, between the level and that band's edge. They're given where they lie in the gap and both charges keep the carrier on the defect, and don't show that it glows. A width is at half height, for a Gaussian. It takes one vibration along the line for all those in the cell, and so is narrower than they would give wherever soft and stiff ones both take part. A cross-section is for direct capture by many phonons alone, into one final structure, and is the coefficient over √(3kT/m), with the density-of-states mass. It leaves out capture through excited or hydrogen-like states, other vibrations, Auger capture and light, so a real one can be far larger. The carrier is taken to be in its band, though many oxides trap holes by themselves. A host's atom between the sites, with an empty site beside it, has sometimes just swung aside by about 1 Å, with its bonds whole. A small v is a vacancy.", "notes_with_values_in_HSE06_unless_they_name_another_method": ["Some of these results are doubtful; see the notes after them."], "band_gap_eV": {"HSE06": 8.11, "DD-r²SCAN": 10.15, "HISS": 9.45, "r²SCAN": 7.15}, "level_above_valence_band_eV": {"HSE06": 3.2, "DD-r²SCAN": 4.11, "HISS": 3.79, "r²SCAN": 2.24}, "distance_between_the_minima_u½Å": {"HSE06": 3.56, "DD-r²SCAN": 3.58, "HISS": 3.62, "r²SCAN": 3.4}, "longest_move_of_an_atom_Å": {"HSE06": 0.6, "DD-r²SCAN": 0.61, "HISS": 0.61, "r²SCAN": 0.57}, "part_of_each_relaxation_energy_from_ions_beyond_the_cell_eV": 0.39, "states": [{"charge": 2, "net_spin_μB": 1, "structure_in_HSE06": "One C lies between the sites, with 1 N at 1.41 Å, 1 O at 1.49 Å and 3 Al at 2.14 to 2.25 Å. One N lies 0.32 Å from a 4-fold site of O, with 1 C at 1.41 Å, 4 Al at 1.92 to 2.25 Å and 1 O at 2.30 Å. A 4-fold site of O is empty, 1.25 Å from the C and 2.44 Å from the N. Those two atoms are 1.41 Å apart. Of the host's other atoms, these have drawn apart: O–Al from 1.97 to 2.60 Å.", "relaxation_energy_eV": {"HSE06": 1.89, "DD-r²SCAN": 1.99, "HISS": 2.05, "r²SCAN": 1.67}, "phonon_energy_meV": {"HSE06": 72, "DD-r²SCAN": 74, "HISS": 78, "r²SCAN": 62}, "Huang_Rhys_factor": {"HSE06": 25.0, "DD-r²SCAN": 25.0, "HISS": 25.0, "r²SCAN": 24.0}}, {"charge": 1, "net_spin_μB": 2, "structure_in_HSE06": "One C lies 0.98 Å from a 4-fold site of O, with 1 N at 1.38 Å, 3 Al at 1.95 to 2.19 Å and 3 O at 2.43 to 2.54 Å. One N lies 0.45 Å from a 4-fold site of O, with 1 C at 1.38 Å and 4 Al at 1.94 to 2.33 Å. Those two atoms are 1.38 Å apart.", "relaxation_is_a_rough_one_from_an_extended_curve_in": "HSE06", "relaxation_energy_eV": {"HSE06": 4.88, "DD-r²SCAN": 4.99, "HISS": 5.01, "r²SCAN": 4.49}, "phonon_energy_meV": {"HSE06": 62, "DD-r²SCAN": 63, "HISS": 63, "r²SCAN": 62}, "Huang_Rhys_factor": {"HSE06": 76.0, "DD-r²SCAN": 76.0, "HISS": 76.0, "r²SCAN": 70.0}}], "electron_capture": {"reaction": "C_O–N_O(+2) + e⁻ → C_O–N_O(+1)", "centre": "attractive", "energy_released_eV": {"HSE06": 4.91, "DD-r²SCAN": 6.04, "HISS": 5.66, "r²SCAN": 4.91}, "barrier_rests_on_an_extended_curve_in": "HSE06, DD-r²SCAN, HISS and r²SCAN", "barrier_on_the_curves_eV": {"HSE06": 0.0, "DD-r²SCAN": 0.04, "HISS": 0.0, "r²SCAN": 0.0}, "emitted_light_eV": {"DD-r²SCAN": 1.05, "HISS": 0.65, "r²SCAN": 0.42}, "absorbed_light_that_frees_the_carrier_eV": {"HSE06": 6.8, "DD-r²SCAN": 8.03, "HISS": 7.71, "r²SCAN": 6.58}, "doubts_on_the_cross_section": "A value over 1.1e-13 cm² passes what s-wave scattering allows at 300 K, so it only shows that the capture is very fast.", "direct_multiphonon_cross_section_at_300_K_cm²": {"HSE06": 1.7e-13, "DD-r²SCAN": 5.9e-14, "HISS": 1.5e-13, "r²SCAN": 1.2e-13}, "its_range_among_the_hybrids_in_decades": 0.5, "in_HSE06": {"coupling_eV_per_u½Å": 0.032, "coupling_taken_at": "C_O–N_O(+1)", "Sommerfeld_factor_at_300_K": 20.0, "coefficient_at_300_K_cm³_per_s": 3.2e-06, "cross_section_cm²": {"150 K": 3.6e-13, "450 K": 1e-13}, "its_activation_energy_near_300_K_eV": -0.03}}, "hole_capture": {"reaction": "C_O–N_O(+1) + h⁺ → C_O–N_O(+2)", "centre": "repulsive", "energy_released_eV": {"HSE06": 3.2, "DD-r²SCAN": 4.11, "HISS": 3.79, "r²SCAN": 2.24}, "barrier_on_the_curves_eV": {"HSE06": "not found, as the level stops moving", "DD-r²SCAN": "not found, as the level stops moving", "HISS": "not found, as the level stops moving"}, "emitted_light_eV": {"HSE06": 1.31, "DD-r²SCAN": 2.12, "HISS": 1.74, "r²SCAN": 0.57}, "its_width_at_0_K_eV": {"HSE06": 0.58, "DD-r²SCAN": 0.59, "HISS": 0.59}, "absorbed_light_that_frees_the_carrier_eV": {"DD-r²SCAN": 9.1, "HISS": 8.8, "r²SCAN": 6.73}, "doubts_on_the_cross_section": "In r²SCAN the curves cross close to the minimum at which the coupling was taken, where a coupling that is linear in the move vanishes, so the cross-section may be off tenfold or more, mostly by being too small.", "direct_multiphonon_cross_section_at_300_K_cm²": {"r²SCAN": 1.2e-19}, "in_HSE06": {"coupling_eV_per_u½Å": 0.062, "coupling_taken_at": "C_O–N_O(+1)", "Sommerfeld_factor_at_300_K": 0.0013}}, "agreement_between_methods": {"the_level_lies": {"in the gap's lower half": "HSE06, DD-r²SCAN, HISS and r²SCAN"}, "the_electron's_capture_is": {"inverted": "HSE06, DD-r²SCAN, HISS and r²SCAN"}, "the_hole's_capture_is": {"inverted": "HSE06, DD-r²SCAN, HISS and r²SCAN"}, "range_of_λ_among_the_hybrids_as_percent_of_its_mean": 4}, "atoms_in_HSE06": {"orbital_that_takes_the_carrier": "By Löwdin's projections at x = 0.5 and one k-point, which can make like atoms differ, it has 52% on C1 (mostly p), 16% on O1 (mostly p), 8% on N1 (mostly p) and 6% on Al3 (mostly p), and 1% on the half of the atoms that is furthest from the defect.", "bonds_and_near_distances_that_change_most_Å_from_+2_to_+1": ["O1–C1 1.487 → 2.426", "O1–Al9 2.604 → 1.907", "Al3–C1 2.138 → 1.952", "O1–Al8 2.089 → 1.953", "Al5–O2 1.831 → 1.961", "Al3–O3 2.056 → 2.166"], "columns": "atom | place at x = 0, in Å from the defect's middle | move to x = 1, in Å | moments at x = 0 and 1, in μB | Bader charges likewise", "nearest_atoms": ["C1 | 0.14 0.33 0.03 | -0.06 -0.27 -0.28 | 0.44 0.91 | -0.08 -0.68", "N1 | -0.82 -0.14 0.94 | 0.06 0.03 -0.11 | 0.14 0.32 | -1.86 -1.83", "O1 | 1.14 1.06 0.86 | 0.34 0.29 0.40 | 0.07 0.05 | -1.45 -1.71", "Al1 | -0.32 1.25 2.16 | 0.12 0.02 -0.09 | 0.02 0.04 | 2.58 2.58", "Al2 | -2.66 -0.15 0.28 | 0.00 0.00 -0.01 | 0.02 0.04 | 2.58 2.57", "Al3 | -0.34 -1.75 -0.09 | -0.05 -0.08 -0.06 | 0.05 0.13 | 2.56 2.55", "Al4 | -0.35 1.29 -1.83 | 0.00 0.00 -0.02 | 0.05 0.10 | 2.56 2.56", "Al5 | 2.27 -0.35 0.37 | -0.12 0.15 0.08 | 0.05 0.10 | 2.57 2.57", "Al6 | 2.25 -0.17 -2.42 | -0.02 -0.01 0.06 | 0.01 0.01 | 2.57 2.58", "Al7 | -0.17 -1.57 2.55 | 0.03 -0.01 -0.01 | 0.02 0.03 | 2.58 2.58", "O2 | 2.82 -1.44 -0.99 | -0.05 0.03 0.03 | 0.01 0.01 | -1.74 -1.73", "O3 | 1.25 -1.64 1.20 | 0.00 0.01 0.04 | 0.03 0.04 | -1.72 -1.71", "Al8 | 2.12 2.56 -0.20 | 0.00 0.00 0.08 | 0.01 0.01 | 2.59 2.59", "Al9 | 2.20 2.67 2.61 | -0.03 -0.09 -0.07 | 0.00 0.01 | 2.58 2.59"]}, "curves_in_HSE06": {"columns": "x | Q in u½Å | the cell's energy in eV above its own minimum, of C_O–N_O(+2) | of C_O–N_O(+1). Brackets mark a point that the curve leaves out, as one charge's electrons are changing their state there or before it, and a dash one that wasn't obtained.", "points": ["-0.40 | -1.43 | 2.676 | –", "-0.32 | -1.15 | 1.455 | (5.764)", "-0.23 | -0.83 | 0.617 | (4.912)", "-0.19 | -0.68 | 0.375 | (4.662)", "0.00 | 0.00 | 0.000 | (4.160)", "0.17 | 0.59 | 0.129 | 3.243", "0.33 | 1.19 | 0.368 | 2.126", "0.50 | 1.78 | 0.615 | 1.218", "0.67 | 2.37 | 0.856 | 0.559", "0.83 | 2.96 | 1.128 | 0.147", "1.00 | 3.56 | 1.494 | 0.000", "1.17 | 4.15 | 2.044 | 0.167", "1.31 | 4.65 | (2.761) | 0.634", "1.44 | 5.13 | – | 1.444", "1.57 | 5.58 | – | 2.657"]}, "host_crystal": {"primitive_cell_Å": ["-4.7596 0.0000 0.0000", "2.3798 -4.1219 0.0000", "-2.3798 1.3740 4.3321"], "supercell_matrix": [[-2, -3, -1], [0, 2, -1], [3, 0, -1]], "nearest_image_Å": 12.7, "means_over_directions_in_r²SCAN": {"optical_permittivity": 3.1, "static_permittivity": 10.1, "mean_longitudinal_optical_phonon_meV": 108}, "masses_of_one_band_and_valley_in_HSE06": {"electron": {"density_of_states": 0.38, "harmonic_mean": 0.38}, "hole": {"density_of_states": 2.1, "harmonic_mean": 0.9}}}, "notes_on_the_results": {"notes_with_values_in_HSE06_unless_they_name_another_method": ["In C_O–N_O(+2), C has left its site.", "This C_O–N_O(+1) lies 0.04 eV above the lowest that was found at that charge. The level between the two charges' lowest states is at 3.16 eV from the valence band's edge.", "In the search for starts C_O–N_O(+1) had another spin within 0.1 eV, so its spin is undecided.", "At the other charge's structure C_O–N_O(+1) has a lower electronic state than the one whose values are given: by 3.02 eV in DD-r²SCAN (net spin 0 μB), 3.20 eV in HISS (net spin 0 μB) and 2.69 eV in r²SCAN (net spin 0 μB).", "In HSE06, DD-r²SCAN and HISS the level stops moving along the line before it reaches the valence band. An excited state, which an extended curve may follow, or other motions could still take it there, so this doesn't show that holes are captured slowly.", "In HSE06, DD-r²SCAN and HISS an atom moves by over 0.6 Å, so one straight vibration describes the change only roughly.", "In DD-r²SCAN, HISS and r²SCAN the carrier changes its orbital on the defect between the minima. The curves keep to one orbital, so barriers beyond that change are less sure."]}, "run_times": ["HSE06 relaxation and search for lower electronic states in our DFT code, 3 runs (190 atoms): 20 to 26 s each on one H100.", "HSE06 in our DFT code: both charges' relaxations, the points of both curves, and the searches for lower electronic states (190 atoms): 191 s on one H100.", "HSE06 relaxation of the perfect supercell, and band edges in the primitive cell, in our DFT code (190 atoms): 22 s on one H200.", "HSE06 electron–phonon couplings with the band edges in our DFT code (190 atoms): 128 s on one H100.", "DD-r²SCAN in our DFT code: both charges' relaxations, the points of both curves, and the searches for lower electronic states (190 atoms): 279 s on one H100.", "DD-r²SCAN relaxation of the perfect supercell, and band edges in the primitive cell, in our DFT code (190 atoms): 14 s on one H200.", "HISS in our DFT code: both charges' relaxations, the points of both curves, and the searches for lower electronic states (190 atoms): 303 s on one H100.", "HISS relaxation of the perfect supercell, and band edges in the primitive cell, in our DFT code (190 atoms): 28 s on one H200.", "r²SCAN in our DFT code: both charges' relaxations, the points of both curves, and the searches for lower electronic states (190 atoms): 918 s on 32 vCPUs (AMD EPYC 9755).", "r²SCAN relaxation of the perfect supercell, and band edges in the primitive cell, in our DFT code (190 atoms): 12 s on 32 vCPUs (AMD EPYC)."]}